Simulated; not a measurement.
{"formula": "CsGaSbH", "space_group": "P3m1", "property": "refractive index and optical absorption", "method": {"name": "r²SCAN+rVV10 by independent particles, moved to HSE06's gap, without excitons, local fields, phonons or spin–orbit coupling", "program": "dft", "known_error": "In our tests on 54 crystals with direct gaps over 1.2 eV, it missed the refractive index measured below the gap by 3% on average, while Abbe numbers were about a quarter too high, and absorption near the edge was often only half the measured."}, "notes": ["If p, d or f levels of Sb form a band edge, spin–orbit coupling mixes them, which can shrink the spread between polarisations.", "The onsets share the error of HSE06's gap. In our tests on 150 semiconductors to which it gave 1 to 4 eV, HSE06 missed the measured gap by 0.3 eV on average, and was up to about 1 eV too narrow in ionic ones.", "The remaining notes are on the crystal's structure and ground state.", "Without spin–orbit coupling, a narrow gap in r²SCAN+rVV10 of a compound of Sb, Te, Hg or Tl can be too wide as well as too narrow.", "With spin–orbit coupling a gap in r²SCAN+rVV10 is usually too narrow, so it needn't be nearer the real one than the gap without."], "caution": "Some of these results are doubtful; see the notes after them.", "structure": {"cell": {"a": 4.417, "c": 6.57}, "sites": [["Cs", "1a", 0, 0, 0], ["Ga", "1b", "1/3", "2/3", 0.4222], ["Sb", "1c", "2/3", "1/3", 0.5531], ["H", "1b", "1/3", "2/3", 0.1759]], "relaxed_in": "r²SCAN+rVV10", "starting_structure": "a calculated one from the Alexandria database"}, "values": {"refractive_index_at_long_wavelengths": 2.82, "electronic_permittivity": 7.96, "refractive_index_at_589_nm": 2.98, "refractive_index_at_589_nm_by_polarisation": {"across c": 3.19, "along c": 2.56}, "birefringence_at_long_wavelengths": 0.676, "birefringence_at_589_nm": 0.631, "abbe_number": null, "onset_of_direct_absorption_at_1_per_μm_eV": 1.37, "onset_above_band_gap_eV": 0.01, "onset_of_direct_absorption_at_10_per_μm_eV": 1.74, "direct_absorption_at_589_nm_per_μm": 11, "efficiency_of_an_ideal_solar_cell_0.5_μm_thick_by_direct_absorption_percent": 33.0}, "ground_state": {"method": "r²SCAN+rVV10", "program": "dft", "energy_above_hull_meV_per_atom": 0, "magnetic_order": "none"}, "notes_on_the_results": {"notes": ["Every transition is moved up by 0.35 eV, which makes the least direct gap 1.35 eV, as in HSE06. That is also its band gap.", "The transition across r²SCAN+rVV10's least direct gap, at A, is allowed: its Kane energy 2|p|²/m is 12.07 eV, as a mean over polarisations (18 across c and 0.00 along c). That is summed over the 2 transitions within about 0.03 eV of the lowest.", "Some polarisation reaches 1 per μm at 1.36 eV, and at 2.34 eV all of them do, a spread of 0.98 eV. By axis, it is first reached at 1.36 eV across c and 2.34 eV along c.", "Up to 8 eV, the mean ε₂, smoothed by 0.1 eV, has peaks of 3.5 at 1.8 eV, 14 at 3.6 eV and 9.1 at 4.9 eV.", "Light of 589 nm lies above the direct gap, so the index there is the real part of a complex one, which we haven't tested and which can change fast with the wavelength. The mean index rises by 0.0507 from 656 to 486 nm, for an Abbe number of 39.0, which doesn't count, since the crystal absorbs at or near those wavelengths.", "Sunlight (AM1.5G) offers 34.5 mA/cm² above the band gap of 1.35 eV, of which a film 500 nm thick on a mirror, with no reflection at its front, absorbs 33.8. With only the radiative loss of a perfect absorber with that gap, a film's efficiency would be 33.0%.", "Spin–orbit coupling, which is left out, narrows the least direct gap by 0.21 eV, and may move the onsets by as much."]}, "run_times": {"this_property": ["HSE06 single point (4 atoms, 144 k-points): 5 s on 16 vCPUs (AMD EPYC).", "r²SCAN+rVV10 single point with independent-particle optics (4 atoms, 240 k-points, 40 bands, k·p interpolation between the k-points): 23 s on 4 vCPUs (Intel Xeon).", "r²SCAN+rVV10 single point with independent-particle optics (4 atoms, 240 k-points, 1 k-point for the optics, 7 empty bands): 17 s on 4 vCPUs (Intel Xeon).", "Together these used 4.0 vCPU-minutes."]}}